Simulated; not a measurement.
{"formula": "BaCa2MgPd", "space_group": "P4/mmm", "property": "relaxed structure and formation energy", "method": {"name": "r²SCAN", "program": "dft", "known_error": "On alloys and other crystals with few anions or none in our tests, it missed measured formation enthalpies by 0.05 eV per atom and volumes by 1.5% on average. Its competing phases and elements may have used any of our builds. Put on one zero, their energies agreed within 0.13 meV per atom in nine of ten, but about one magnetic run in fifty ended in another state."}, "notes": ["A learned potential took the relaxation's first steps, and DFT finished it. No distortion of lower symmetry was looked for, except any that an order of spins or orbitals brings, so the crystal may be unstable against one.", "The hull is built from a list of measured and predicted phases of these elements, in the same method. Most of those were relaxed by a learned potential and then loosely by DFT, which in a few left the potential's cell as it was.", "In our tests the cohesive energies of 22 transition metals missed by 0.4 eV per atom on average, and a compound carries its elements' errors in proportion.", "The states at the Fermi level are averaged over about 0.1 eV.", "Our list of phases has no other structure of this formula, so none was compared.", "r²SCAN can give a metal moments that are too large, or that the real one lacks, and can choose the wrong order."], "structure": {"cell": {"a": 5.625, "c": 5.449}, "sites": [["Ba", "1a", 0, 0, 0], ["Ca", "2e", 0, 0.5, 0.5], ["Mg", "1c", 0.5, 0.5, 0], ["Pd", "1d", 0.5, 0.5, 0.5]], "relaxed_in": "r²SCAN", "before_relaxation": {"source": "a calculated one from the Alexandria database", "space_group": "P4/mmm", "cell": {"a": 5.681, "c": 5.377}, "sites": [["Ba", "1a", 0, 0, 0], ["Ca", "2e", 0, 0.5, 0.5], ["Mg", "1c", 0.5, 0.5, 0], ["Pd", "1d", 0.5, 0.5, 0.5]]}}, "values": {"formation_energy_eV_per_atom": -0.306, "energy_above_hull_meV_per_atom": 63, "cohesive_energy_eV_per_atom": 2.71, "band_gap_eV": 0.0, "states_at_fermi_level_per_eV_per_atom": 0.53, "unenhanced_sommerfeld_coefficient_mJ_per_K2_per_mol_of_atoms": 1.25, "density_g_per_cm3": 3.35, "volume_Å3_per_atom": 34.49, "magnetic_order": "ferromagnetic", "kind_of_order_is_decided_in_this_method": true, "net_moment_μB_per_formula_unit": 0.82, "dimensions_of_bonding": 3, "is_polar": false, "nearest_neighbours_Å": {"Mg–Pd": 2.72, "Ca–Pd": 2.81, "Ba–Ca": 3.92}, "neighbours": {"Ba": "8 Ca at 3.92 Å and 4 Mg at 3.98 Å [cuboctahedron]", "Ca": "2 Pd at 2.81 Å (180° apart), 4 Ba at 3.92 Å and 4 Mg at 3.92 Å", "Mg": "2 Pd at 2.72 Å (180° apart), 8 Ca at 3.92 Å and 4 Ba at 3.98 Å", "Pd": "2 Mg at 2.72 Å and 4 Ca at 2.81 Å"}, "shortest_distances_of_other_pairs_Å": {"Ca–Ca": 3.98}, "lowest_mixture_of_other_formulas": [{"formula": "Ca5Pd2", "space_group": "C2/c", "share_of_atoms": 0.35, "formation_energy_eV_per_atom": -0.484, "structure_is_from": "the Materials Project"}, {"formula": "CaMgPd", "space_group": "Pnma", "share_of_atoms": 0.3, "formation_energy_eV_per_atom": -0.6, "structure_is_from": "the Materials Project"}, {"formula": "Ba", "share_of_atoms": 0.2}, {"formula": "CaMg2", "space_group": "P6_3/mmc", "share_of_atoms": 0.15, "formation_energy_eV_per_atom": -0.131, "structure_is_from": "the Materials Project"}], "energy_above_that_mixture_meV_per_atom": 63}, "notes_on_the_results": {"notes": ["The formation energy is relative to bcc Ba, fcc Ca, hcp Mg and fcc Pd (ferromagnetic in r²SCAN, unlike the real metal; the moments lower that metal by about 10 meV per Pd atom)."]}, "run_times": {"relaxation_and_ground_state": ["The learned potential PET-MAD, first guess at the structure, which DFT may not use (5 atoms): 11 s on 4 vCPUs (AMD EPYC).", "r²SCAN single point, 11 runs: from 6 s (5 atoms, 200 k-points, light settings) to 2.5 min (10 atoms, 128 k-points, spin-polarised, light settings) on 4 vCPUs (Intel Xeon), summing to 7.7 min.", "r²SCAN single point, 2 runs (spin-polarised): 23 s (20 atoms, 64 k-points, light settings) and 35 s (10 atoms, 294 k-points) on 16 vCPUs.", "r²SCAN relaxation (5 atoms, 250 k-points, spin-polarised, 4 steps): 7 s on 16 vCPUs (AMD EPYC).", "r²SCAN single point with band energies (5 atoms, 500 k-points, bands at 128 k-points, spin-polarised): 7 s on 16 vCPUs (AMD EPYC).", "Together these used 51 vCPU-minutes."]}}